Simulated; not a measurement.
{"formula": "Rb2KIrF6", "space_group": "C2/m", "property": "refractive index and optical absorption", "method": {"name": "r²SCAN with spin–orbit coupling, by independent particles, with the shift that would give HSE06's gap without the coupling, and without excitons, local fields or phonons", "program": "dft", "known_error": "In our tests it missed 15 measured gaps of compounds of Tl, Pb or Bi by 0.4 eV on average, mostly too low, and eight refractive indices were 4% too high."}, "notes": ["Each transition is smeared by 0.1 eV, which limits how well an onset is placed.", "If this gap lies between the filled and the empty d levels of Ir, excitations within that shell can absorb light far below it.", "The onsets share the error of HSE06's gap. We have no test on such crystals, and in our tests on nine compounds of Pd, Pt or Ir without moments, none an oxide, fluoride or chloride, HSE06 missed the measured gap by 0.3 eV on average, either way.", "The remaining notes are on the crystal's structure and ground state.", "In our tests on compounds of Rh, Ir, Pd, Pt or Au with oxygen or a halogen, the gap in r²SCAN was typically 30 to 50% narrower than HSE06's, which may itself be too wide.", "With spin–orbit coupling a gap in r²SCAN is usually too narrow, so it needn't be nearer the real one than the gap without."], "values": {"refractive_index_at_long_wavelengths": 1.5, "electronic_permittivity": 2.26, "refractive_index_at_589_nm": 1.51, "birefringence_at_long_wavelengths": 0.003, "birefringence_at_589_nm": 0.003, "abbe_number": 80, "onset_of_direct_absorption_at_1_per_μm_eV": 8.14, "onset_above_band_gap_eV": 3.68, "onset_of_direct_absorption_at_10_per_μm_eV": 9.12, "direct_absorption_at_589_nm_per_μm": 0, "efficiency_of_an_ideal_solar_cell_0.5_μm_thick_by_direct_absorption_percent": 0.0}, "structure": {"cell": {"a": 10.83, "b": 6.196, "c": 6.465, "beta": 124.76}, "sites": [["Rb", "4i", 0.2436, 0, 0.7399], ["K", "2a", 0, 0, 0], ["Ir", "2d", 0, 0.5, 0.5], ["F", "4i", 0.2801, 0, 0.2148], ["F", "8j", 0.0357, 0.2729, 0.3165]], "relaxed_in": "r²SCAN", "starting_structure": "a calculated one from the Open Quantum Materials Database"}, "ground_state": {"method": "r²SCAN", "program": "dft", "energy_above_hull_meV_per_atom": 0, "magnetic_order": "none"}, "notes_on_the_results": {"notes": ["Every transition is moved up by 1.65 eV, which without the coupling would make the least direct gap 4.78 eV, as in HSE06. The coupling narrows r²SCAN's least direct gap by 0.32 eV, to 2.81 eV, which the shift makes 4.46 eV. It narrows r²SCAN's band gap by 0.32 eV, and the same change turns the 4.78 eV in HSE06 into 4.46 eV.", "Direct absorption that is under 1 per μm, but can still matter in a thick piece, begins at the least direct gap of 4.46 eV.", "Some polarisation reaches 1 per μm at 8.09 eV, and at 8.26 eV all of them do, a spread of 0.17 eV. The first polarisation lies at 25° from c and the last along b, 90° apart.", "Up to 11 eV, the mean ε₂, smoothed by 0.1 eV, has peaks of 3.4 at 9.4 eV and 5.3 at 10.3 eV.", "Without the coupling, by the same functional and shift, absorption would reach 1 per μm at 8.48 eV, which is 3.70 eV above its band gap of 4.78 eV; the spread between polarisations would be 0.09 eV; the index at 589 nm would be 1.52; the Abbe number would be 79.6; a film's efficiency would be 0.0%.", "The remaining notes are on the crystal's structure and ground state.", "The crystal's relaxation began in space group P-1 with 10 atoms in the primitive cell, and ended within 0.03 Å of the higher symmetry of space group C2/m."]}, "run_times": {"this_property": ["r²SCAN single point (10 atoms, 60 k-points): 11 s on 4 vCPUs (AMD EPYC).", "r²SCAN single point (10 atoms, 6×6×6 k-mesh): 12 s on 16 vCPUs (AMD EPYC).", "HSE06 single point with band energies (10 atoms, 3×3×3 k-mesh, bands at 9 k-points): 11 s on 16 vCPUs (Intel Xeon).", "r²SCAN+SOC single point with band energies (10 atoms, 60 k-points, with a search for the band edges over many further k-points): 16 s on 16 vCPUs (Intel Xeon).", "r²SCAN+SOC single point with independent-particle optics (10 atoms, 210 k-points, 1,680-point k-mesh for the optics, 168 bands): 6.2 min on 16 vCPUs (AMD EPYC).", "r²SCAN single point with independent-particle optics (10 atoms, 210 k-points, 1,680-point k-mesh for the optics, 84 bands): 45 s on 16 vCPUs (AMD EPYC).", "r²SCAN single point with independent-particle optics (10 atoms, 5×5×5 k-mesh, 84 bands, k·p interpolation between the k-points): 41 s on 4 vCPUs (AMD EPYC).", "Together these used 2.1 vCPU-hours."]}}